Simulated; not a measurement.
{"formula": "NaBaRu2O8", "space_group": "C2/m", "property": "magnetic ground state among collinear orders", "method": {"name": "r²SCAN", "program": "dft", "known_error": "On oxides and halides that come out as metals without a U in our tests, it told rightly whether a magnet has a net moment or is an antiferromagnet in 25 of 44, and gave moments to 32 of 38 that have no magnetic order. Its competing phases and elements may have used any of our builds. Put on one zero, their energies agreed within 0.13 meV per atom in nine of ten, but about one magnetic run in fifty ended in another state."}, "notes": ["The moments are spins alone, and a site's is that within a sphere whose radius is about 0.4 of its atom's shortest bond. That holds only a third to three quarters of a 4d or 5d ion's spin.", "A label such as O1 counts that element's sites, in the structure's order.", "Without a U, r²SCAN can turn an insulating oxide or halide with moments into a metal.", "r²SCAN can give a metal moments that are too large, or that the real one lacks, and can choose the wrong order."], "caution": "Some of these results are doubtful; see the notes after them.", "structure": {"cell": {"a": 10.774, "b": 7.519, "c": 5.149, "beta": 109.67}, "sites": [["Na", "2a", 0, 0, 0], ["Ba", "2d", 0, 0.5, 0.5], ["Ru", "4i", 0.2012, 0, 0.6949], ["O", "4i", 0.2005, 0, 0.3546], ["O", "4i", 0.3676, 0, 0.8979], ["O", "8j", 0.1168, 0.1857, 0.7524]], "relaxed_in": "r²SCAN", "starting_structure": "a calculated one from the Alexandria database"}, "values": {"magnetic_order": "antiferromagnetic", "kind_of_order_is_decided_in_this_method": false, "net_moment_μB_per_formula_unit": 0.0, "site_moments_μB": {"Ru": [0.6, -0.6], "O1": [0.15, -0.15], "O2": [0.13, -0.13], "O3": [0.11, -0.11]}, "list_of_orders": [{"order": "the ground state's order (spins opposed in none of the Ru–Ru pairs at 4.12 Å, all at 4.55 Å, none at 4.78 Å and all at 5.15 Å)", "energy_meV_per_magnetic_atom": -1.6}, {"order": "parallel spins", "energy_meV_per_magnetic_atom": 0}, {"order": "spins opposed in none of the Ru–Ru pairs at 4.12 Å, half at 4.55 Å, half at 4.78 Å and all at 5.15 Å", "energy_meV_per_magnetic_atom": 1.4}, {"order": "spins opposed in none of the Ru–Ru pairs at 4.12 Å, half at 4.55 Å, half at 4.78 Å and none at 5.15 Å", "energy_meV_per_magnetic_atom": 5.3}, {"order": "spins opposed in all of the Ru–Ru pairs at 4.12 Å, all at 4.55 Å, none at 4.78 Å and all at 5.15 Å", "energy_meV_per_magnetic_atom": 15.9}]}, "ground_state": {"method": "r²SCAN", "program": "dft", "energy_above_hull_meV_per_atom": 73}, "notes_on_the_results": {"notes": ["By their coarse meshes of k-points, the list's energies can be several meV off.", "The magnetic order is undecided, since the lowest states are too close to rank with confidence. One of them has a net moment of 3.0 μB per formula unit, and the values are for another. Spins are parallel out to 4.12 Å, and opposed in all of the Ru–Ru pairs at 4.55 Å and in none at 4.78 Å.", "This is the lowest state found from 13 collinear starts. The list's distances and energies, per Ru, are from rougher runs with fewer k-points, on the structure relaxed from parallel spins. With the full k-points, and relaxed only where that promised a gain, this state lies 1.0 meV per Ru below parallel spins. Relaxing this order promised next to no gain, so its structure is the one to which the parallel start relaxed. The list leaves out further states, from +7.0 up.", "The ground state's Fermi level lies about 0.2 eV below a gap of about 0.5 eV, with 2 holes between them for every 24 atoms.", "The ground state leaves out spin–orbit coupling, which is strong on Ru, and can change or remove the moments, and with them the order and any gap."]}}